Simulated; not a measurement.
{"formula": "Mg2TeS4", "space_group": "Fdd2", "property": "spin–orbit splittings at the band edges", "method": {"name": "r²SCAN with spin–orbit coupling", "program": "dft", "known_error": "In our tests on 11 semiconductors with no atom heavier than tellurium, r²SCAN's split-off energies were typically 5% under the measured ones (in Carrier and Wei, arXiv:cond-mat/0403409), while its gaps are usually too narrow, and its spin splittings have had only one test against measurement (Sakano et al., arXiv:1205.3005)."}, "notes": ["The bands, and so the gap, were made self-consistent with spin–orbit coupling, with no atom moved.", "Coordinates of k are in the reciprocal axes of the conventional cell.", "The remaining notes are on the crystal's structure and ground state.", "The gap in r²SCAN is typically 20 to 30% too narrow, by our tests.", "With spin–orbit coupling a gap in r²SCAN is usually too narrow, so it needn't be nearer the real one than the gap without."], "structure": {"cell": {"a": 12.278, "b": 13.174, "c": 7.473}, "sites": [["Mg", "16b", 0.026, 0.245, 0], ["Te", "8a", 0, 0, 0.2184], ["S", "16b", 0.1126, 0.3324, 0.2686], ["S", "16b", 0.122, 0.3379, 0.7459]], "relaxed_in": "r²SCAN", "starting_structure": "a calculated one from the Alexandria database"}, "values": {"r²SCAN_gap_without_the_coupling_eV": 1.4, "r²SCAN_gap_with_the_coupling_eV": 1.21, "valence_top_at": "near k = (0, 0, 0.54)", "conduction_bottom_at": "near k = (0.7, 0.01, 0)", "valence_spin_splitting_meV": 0, "conduction_spin_splitting_meV": 300}, "ground_state": {"method": "r²SCAN", "program": "dft", "energy_above_hull_meV_per_atom": 92, "magnetic_order": "none"}, "notes_on_the_results": {"notes": ["Without the coupling, neither edge is a threefold level that lies clear of the other bands, so no split-off energy is given.", "Spins at the valence edge: the band's two branches lie within 1 meV of each other. The edge is a valley away from the k-points at which time reversal makes them meet, so it has no linear coefficient.", "Spins at the conduction edge: the band's two branches lie 298 meV apart. The edge lies 0.155 Å⁻¹ from the zone-boundary point k = (1, 0, 0), where time reversal makes them meet, and 202 meV lower than the band there. The mean of the two branches is lower at the edge too, and without the coupling the edge already lies 0.17 Å⁻¹ from that point. So it has been moved by something besides the splitting, and no linear coefficient describes it. Close to that point the band's branches part by 2αk, with α of 2.13 eV Å along [1 0 0] and next to nothing across it, which doesn't count as the edge's."]}, "run_times": {"this_property": ["r²SCAN+SOC single point with band energies (14 atoms, 32 k-points, with a search for the band edges over many further k-points): 35 s on 16 vCPUs (AMD EPYC)."]}}